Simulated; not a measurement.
{"formula": "SrBi2OsO8", "space_group": "Cmmm", "property": "band gap", "method": {"name": "HSE06, without phonons or spin–orbit coupling, but for the values that name the coupling", "program": "dft", "known_error": "In our tests on 13 compounds of Ru, Rh or Os without moments, to which it gave under 2.3 eV, HSE06's gap was always wider than the measured one, by 0.35 eV on average."}, "notes": ["The change that spin–orbit coupling makes to the gap is from HSE06 made self-consistent with it.", "Coordinates of k are in the reciprocal axes of the conventional cell."], "values": {"band_gap_eV": 0.48, "gap_type": "indirect", "valence_top_at": "Γ", "conduction_bottom_at": "zone-boundary point k = (0, 1, 0.5)", "least_direct_gap_eV": 0.75, "least_direct_gap_at": "zone-boundary point k = (0.5, 0.5, 0.5)", "band_gap_with_spin_orbit_eV": 0.51, "least_direct_gap_with_spin_orbit_eV": 0.72}, "structure": {"cell": {"a": 7.202, "b": 7.597, "c": 6.891}, "sites": [["Sr", "2a", 0, 0, 0], ["Bi", "4l", 0, 0.5, 0.2464], ["Os", "2d", 0, 0, 0.5], ["O", "4i", 0, 0.3248, 0], ["O", "4j", 0, 0.2379, 0.5], ["O", "8o", 0.1815, 0, 0.3031]], "relaxed_in": "r²SCAN", "starting_structure": "a calculated one from the Alexandria database"}, "ground_state": {"method": "r²SCAN", "program": "dft", "energy_above_hull_meV_per_atom": 83, "band_gap_eV": 0.1, "band_gap_with_spin_orbit_eV": 0.11, "magnetic_order": "none"}, "notes_on_the_results": {"notes": ["The coupling changes the ground state's gap by at most a third, and on average narrows its direct gaps by under a third of the least one, so the bands are taken not to be inverted by it."]}, "run_times": {"this_property": ["HSE06 single point with band energies, 6 runs (12 atoms): from 18 s (64 k-points, bands at 1 k-point) to 48 s (108 k-points, bands at 3 k-points) on 16 vCPUs (Intel Xeon), summing to 3.0 min.", "HSE06 single point, 2 runs (12 atoms): 16 s (108 k-points) and 17 s (64 k-points) on 16 vCPUs (Intel Xeon).", "HSE06+SOC single point (12 atoms, 64 k-points): 2.5 min on 16 vCPUs (Intel Xeon).", "HSE06+SOC single point with band energies, 3 runs (12 atoms, 64 k-points): from 3.0 min (bands at 5 k-points) to 5.4 min (bands at 8 k-points) on 16 vCPUs (Intel Xeon), summing to 13 min.", "Together these used 5.2 vCPU-hours."]}}